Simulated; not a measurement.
{"formula": "Ca2NF", "space_group": "Fd-3m", "property": "Seebeck coefficient against doping and temperature", "of": {"carriers": "electrons"}, "method": {"name": "Boltzmann equation at a constant relaxation time, on HSE06's bands with spin–orbit coupling, as our own script fitted them to its levels and r²SCAN's", "program": "The DFT code and BoltzTraP2 26.3.1"}, "notes": ["BoltzTraP2 interpolated the bands from 56 k-points that symmetry leaves distinct, and misses further points near the edges by about 2 meV.", "Each mass is that of one parabolic band with as many electrons and the same conductivity or Seebeck coefficient.", "While one sign of carrier conducts, the coefficient depends on how the relaxation time changes with energy, and not on its length. The second set of values has scattering in proportion to the density of states, which in doped crystals missed measurements by more, nearly always falling short, and sometimes had the wrong sign.", "Doping only moves the Fermi level in the static crystal's bands, which is crude at 10²¹ per cm³. Phonon drag and polarons are left out, and whether the crystal can be so doped or so heated isn't calculated.", "The remaining notes are on the crystal's structure and ground state.", "The gap in r²SCAN is typically 20 to 30% too narrow, by our tests."], "caution": "Some of these results are doubtful; see the notes after them.", "structure": {"origin_choice": 2, "cell": {"a": 9.93}, "sites": [["Ca", "32e", 0.2396, 0.2396, 0.2396], ["N", "16c", 0, 0, 0], ["F", "16d", 0.5, 0.5, 0.5]], "relaxed_in": "r²SCAN", "starting_structure": "a calculated one from the Open Quantum Materials Database"}, "values": {"net_doping_per_cm3": [1e+18, 1e+19, 1e+20, 1e+21], "seebeck_coefficient_microvolt_per_K": {"300 K": [-390, -201, -62, null], "600 K": [-481, -286, -116, null], "900 K": [-537, -340, -161, null]}, "seebeck_coefficient_with_scattering_by_density_of_states_microvolt_per_K": {"300 K": [-340, -157, -35, null], "600 K": [-429, -235, -74, null], "900 K": [-480, -284, -107, null]}, "conductivity_over_relaxation_time_1e18_per_ohm_m_s": {"300 K": [0.061, 0.61, 5.6, null], "600 K": [0.058, 0.58, 5.4, null], "900 K": [0.055, 0.55, 5.2, null]}, "fermi_level_above_the_conduction_band_bottom_eV": {"300 K": [-0.05, 0.02, 0.16, null], "600 K": [-0.16, -0.03, 0.15, null], "900 K": [-0.29, -0.11, 0.12, null]}, "conductivity_mass_in_electron_masses": {"300 K": [0.46, 0.46, 0.51, null], "600 K": [0.48, 0.49, 0.52, null], "900 K": [0.51, 0.51, 0.54, null]}, "seebeck_mass_in_electron_masses": {"300 K": [0.45, 0.45, 0.46, null], "600 K": [0.45, 0.45, 0.47, null], "900 K": [0.47, 0.47, 0.48, null]}, "highest_power_factor_over_relaxation_time_1e10_W_per_m_K2_s": {"300 K": 2.7, "600 K": 7.4, "900 K": 18}, "doping_at_that_power_factor_per_cm3": {"300 K": 3e+19, "600 K": 8e+19, "900 K": 7e+20}, "seebeck_coefficient_at_that_power_factor_microvolt_per_K": {"300 K": -134, "600 K": -132, "900 K": -79}, "with_a_coefficient_of_at_least_100_microvolt_per_K": {"highest_power_factor_over_relaxation_time_1e10_W_per_m_K2_s": {"900 K": 14}, "doping_at_that_power_factor_per_cm3": {"900 K": 3e+20}, "seebeck_coefficient_at_that_power_factor_microvolt_per_K": {"900 K": -100}}, "gap_of_these_bands_eV": 2.99}, "ground_state": {"method": "r²SCAN", "program": "dft", "energy_above_hull_meV_per_atom": 0, "magnetic_order": "none"}, "notes_on_the_results": {"notes": ["The bands are r²SCAN's, corrected by a fit to HSE06's own levels at 33 k-points. Near the edges the fit misses a point that is left out of it by about 2 meV, on average.", "The bands have a gap of 2.99 eV, against a gap of 2.28 eV in r²SCAN with spin–orbit coupling.", "Within 0.3 eV of their bottom, the conduction bands have minima at Γ (one valley).", "A null Seebeck coefficient at one doping is where the Fermi level would lie over 0.5 eV beyond the gap, which wasn't calculated.", "The highest power factor is sought among the dopings of 10¹⁷ to 10²¹ per cm³ that give the coefficient the carriers' own sign, and leave the Fermi level within 0.5 eV of the gap. At 900 K it is still rising at one of those limits. At 900 K its coefficient is under 100 μV/K in size, so the carriers' own conduction of heat would leave a poor thermoelectric."], "on_the_method": {"known_error": "In our only tests with gaps over 1 eV in r²SCAN, on three oxides and TiCoSb, whose gaps reach 2.2 eV, it fell short of all 14 measured coefficients, typically by a third."}}, "run_times": {"this_property": ["r²SCAN+SOC single point with band energies, 6 runs (16 atoms, 4×4×4 k-mesh): from 6 s (bands at 2 k-points) to 23 s (bands at 52 k-points) on 16 vCPUs (AMD EPYC), summing to 65 s.", "Gaussian-process model of a hybrid's correction to the bands, 3 runs: 1 s each on 4 vCPUs (Intel Xeon), summing to 3 s.", "HSE06+SOC single point with band energies, 2 runs (16 atoms, 16 k-points, light settings): 2.0 min (bands at 12 k-points) and 2.7 min (bands at 18 k-points) on 16 vCPUs (AMD EPYC).", "BoltzTraP2, band interpolation and Boltzmann transport (16 atoms, 16 bands, 56 irreducible k-points): 6 s on 4 vCPUs (Intel Xeon).", "BoltzTraP2, band interpolation and search for valleys (16 atoms, 16 bands, 56 irreducible k-points): 2 s on 4 vCPUs (Intel Xeon).", "Together these used 93 vCPU-minutes."]}}